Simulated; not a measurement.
{"formula": "Nb5Ru6In", "space_group": "P2/m", "property": "plasma frequency and Fermi velocity", "method": {"name": "r²SCAN", "program": "The DFT code and BoltzTraP2 26.3.1", "known_error": "In our tests on 28 metals, its plasma frequencies missed the measured ones by 13% in the median and were mostly too high, most of all in the magnets Fe and FeSn, at 1.7 and 2.6 times the measured."}, "notes": ["BoltzTraP2 interpolated the bands from 6182 irreducible k-points. The sums over the Fermi surface are at 300 K, without spin–orbit coupling. The plasma frequency is Drude's, unscreened. All electrons are taken to have one mean free path λ, which isn't calculated. Correlations that make electrons heavier are left out."], "structure": {"cell": {"a": 4.552, "b": 6.178, "c": 6.974, "beta": 103.78}, "sites": [["Nb", "1a", 0, 0, 0], ["Nb", "2m", 0.3169, 0, 0.673], ["Nb", "2n", 0.3212, 0.5, 0.675], ["Ru", "2j", 0.5, 0.2456, 0], ["Ru", "4o", 0.1947, 0.2514, 0.3486], ["In", "1b", 0, 0.5, 0]], "relaxed_in": "r²SCAN", "starting_structure": "a calculated one from the Alexandria database"}, "values": {"plasma_frequency_eV": 3.02, "rms_fermi_velocity_1e5_m_per_s": 2.58, "resistivity_times_mean_free_path_1e-16_ohm_m2": 15.3, "lowest_plasma_frequency_eV": 2.38, "highest_plasma_frequency_eV": 3.82, "resistivity_times_mean_free_path_along_best_axis_1e-16_ohm_m2": 9.92, "resistivity_times_mean_free_path_along_worst_axis_1e-16_ohm_m2": 23.4}, "ground_state": {"method": "r²SCAN", "program": "dft", "energy_above_hull_meV_per_atom": 64, "magnetic_order": "none"}, "notes_on_the_results": {"notes": ["The plasma frequency is 3.82 eV at 24° from the normal to the bc plane, 2.65 at 4° from [10−1] and 2.38 along b, with a root mean square of 3.02. On their own k-mesh, these sums have 0.83 states per eV and atom at the Fermi level.", "The resistivity times λ is 9.92 × 10⁻¹⁶ Ω m² at 26° from [101], 19.2 at 2° from [10−1] and 23.4 along b, with a harmonic mean of 15.3."]}, "run_times": {"this_property": ["r²SCAN single point with band energies, 17 runs (12 atoms, 270 k-points): from 14 s (bands at 320 k-points) to 60 s (bands at 884 k-points) on 16 vCPUs, summing to 8.7 min.", "BoltzTraP2, band interpolation and Boltzmann transport, 4 runs (12 atoms): from 3 s (9 bands, 123 irreducible k-points) to 29 s (10 bands, 2,220 irreducible k-points) on 4 vCPUs (AMD EPYC), summing to 41 s.", "BoltzTraP2, band interpolation and Boltzmann transport (12 atoms, 10 bands, 6,182 irreducible k-points): 91 s on 32 vCPUs (Intel Xeon).", "Together these used 3.2 vCPU-hours."]}}